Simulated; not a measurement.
{"formula": "Zr3PdZn2", "space_group": "P4/mmm", "property": "magnetic ground state among collinear orders", "method": {"name": "r²SCAN", "program": "dft", "known_error": "On metals with no moment on V to Ni or in an f shell in our tests, it told rightly whether a magnet has a net moment or is an antiferromagnet in 4 of 7, gave moments to 7 of 18 that have no magnetic order, and made weak magnets' moments several times too large. Its competing phases and elements may have used any of our builds. Put on one zero, their energies agreed within 0.13 meV per atom in nine of ten, but about one magnetic run in fifty ended in another state."}, "notes": ["The moments are spins alone, and a site's is that within a sphere whose radius is about 0.4 of its atom's shortest bond.", "A label such as Zr2 counts that element's sites, in the structure's order."], "caution": "Some of these results are doubtful; see the notes after them.", "values": {"magnetic_order": "antiferromagnetic", "kind_of_order_is_decided_in_this_method": false, "net_moment_μB_per_formula_unit": 0.0, "site_moments_μB": {"Zr2": [0.16, -0.16]}, "list_of_orders": [{"order": "the ground state's order (spins opposed in 2/5 of the Zr2–Zr2 pairs at 3.34 Å and all at 6.59 Å)", "energy_meV_per_magnetic_atom": -1.5}, {"order": "spins opposed in none of the Zr2–Zr2 pairs at 3.34 Å and all at 6.59 Å", "energy_meV_per_magnetic_atom": -0.2}, {"order": "parallel spins", "energy_meV_per_magnetic_atom": 0}, {"order": "no moments", "energy_meV_per_magnetic_atom": 2.4}]}, "structure": {"cell": {"a": 3.336, "c": 9.93}, "sites": [["Zr", "1a", 0, 0, 0], ["Zr", "2g", 0, 0, 0.3319], ["Pd", "1d", 0.5, 0.5, 0.5], ["Zn", "2h", 0.5, 0.5, 0.1655]], "relaxed_in": "r²SCAN", "starting_structure": "a calculated one from the Alexandria database"}, "ground_state": {"method": "r²SCAN", "program": "dft", "energy_above_hull_meV_per_atom": 44}, "notes_on_the_results": {"notes": ["By their coarse meshes of k-points, the list's energies can be several meV off.", "The magnetic order is undecided, since the lowest states are too close to rank with confidence. One of them has a net moment of 0.6 μB per formula unit, and the values are for another. Spins are opposed in 2/5 of the Zr2–Zr2 pairs at 3.34 Å and in 3/4 at 4.72 Å. The spins form (101) layers 1.1 to 2.1 Å apart, two up and two down. DFT often gives a metal weak moments that the real one lacks, so this one's may not be real.", "This is the lowest state found from 13 collinear starts. The list's distances and energies, per magnetic atom, are from rougher runs with fewer k-points, on the structure relaxed from parallel spins. With the full k-points, and relaxed only where that promised a gain, this state lies 0.8 meV per magnetic atom below parallel spins. Relaxing this order promised next to no gain, so its structure is the one to which the parallel start relaxed. The atoms that count as magnetic here are 2/3 of the Zr."]}}